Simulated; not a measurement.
{"formula": "RhPt2Au", "space_group": "R-3m", "property": "Bader charges", "method": {"name": "r²SCAN, with Bader's analysis of the density", "program": "our DFT code", "known_error": "In our tests on over 100 crystals, our DFT code's and VASP's mean charges of an element differed by 0.01 e in the median, and by about 0.3 e at most, in perchlorates, where our DFT code's match a calculation with all the electrons."}, "notes": ["A Bader charge is not an oxidation state: in a salt it's usually smaller, and in an alloy it also counts how the atoms share the space.", "Our own script averages the atoms' charges, and gives any maximum of the density on a bond between two like atoms of a non-metal or metalloid to those atoms.", "Electrons between the atoms, as in an electride, count as an atom's unless the density has a maximum there.", "The values leave out spin–orbit coupling.", "The remaining notes are on the crystal's structure and ground state.", "The magnetic orders were compared without spin–orbit coupling, which is strong on Rh, and can change which is lowest.", "r²SCAN can give a metal moments that are too large, or that the real one lacks, and can choose the wrong order."], "caution": "The crystal's structure or ground state is in some doubt; see the notes after the results.", "values": {"mean_charges_e": {"Rh": 0.23, "Pt": -0.12, "Au": 0.01}, "mean_basin_volumes_Å3": {"Rh": 13.9, "Pt": 16.1, "Au": 16.1}}, "structure": {"cell": {"a": 2.794, "c": 27.654}, "sites": [["Rh", "3a", 0, 0, 0], ["Pt", "6c", 0, 0, 0.2537], ["Au", "3b", 0, 0, 0.5]], "relaxed_in": "r²SCAN", "starting_structure": "a calculated one from the Alexandria database"}, "ground_state": {"method": "r²SCAN", "program": "our DFT code", "energy_above_hull_meV_per_atom": 48, "magnetic_order": "ferromagnetic", "kind_of_order_is_decided_in_this_method": false}, "notes_on_the_results": {"notes": ["The remaining notes are on the crystal's structure and ground state.", "The magnetic order is undecided, since the lowest states are too close to rank with confidence."]}, "run_times": {"this_property": ["Our DFT code, r²SCAN single point with Bader charges (4 atoms, 3,456 k-points, spin-polarised): 29 s on 16 vCPUs (AMD EPYC)."]}}